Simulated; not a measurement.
{"material": "amorphous C₉₅Si₅ at 2.289 g/cm³", "nominal_atomic_percent": {"C": 95.0, "Si": 5.0}, "how_its_cells_were_made": "Learned potentials (NEPs) cooled 6 melts of about 100 atoms (starting temperature 4500 to 5100 K) at 160 to 180 K/ps, at the stated density. Of several coolings of each, the amorphous one of lowest energy was annealed by the learned potential PET-MAD. The amorphous ones were 3 from NEP89. VASP, in r²SCAN+rVV10 without spin, then relaxed each glass's atoms at 0 K. Springs hindered gas molecules from forming while it was hot. The density is an input. So fast a quench leaves far more dangling bonds than a real film has, and the composition may really crystallise or unmix.", "cell": "Number 3 of 3. One cell's values scatter about the glass's.", "atoms_in_the_cell": {"C": 95, "Si": 5}, "structure": {"method": "A learned potential's quench, last relaxed in r²SCAN+rVV10 by our DFT code.", "cubic_cell_side_angstrom": 9.76, "positions_angstrom": {"C": [[0.4, 0.08, 5.14], [8.14, 3.51, 0.96], [1.08, 0.96, 8.78], [1.57, 3.45, 7.94], [3.35, 5.21, 3.64], [9.47, 3.74, 4.05], [0.38, 3.27, 8.68], [2.04, 1.02, 2.91], [7.38, 0.64, 6.71], [7.64, 8.24, 7.48], [5.86, 8.06, 3.4], [6.91, 0.41, 2.18], [0.98, 6.33, 1.12], [8.81, 5.86, 3.0], [2.06, 5.96, 5.68], [4.41, 6.58, 8.85], [7.04, 2.5, 8.04], [1.73, 4.8, 7.69], [5.11, 6.12, 5.33], [8.43, 7.27, 8.19], [4.92, 1.3, 9.3], [0.44, 1.49, 4.78], [4.57, 8.69, 5.69], [4.45, 6.12, 3.89], [4.7, 5.21, 9.3], [4.43, 5.22, 0.96], [6.09, 3.54, 7.84], [1.57, 6.72, 3.53], [1.32, 7.12, 5.76], [4.0, 7.3, 7.65], [2.31, 2.37, 7.37], [3.05, 4.28, 2.69], [1.77, 8.82, 0.52], [7.48, 1.31, 1.31], [8.65, 4.9, 3.99], [8.92, 4.62, 0.65], [6.93, 7.18, 4.05], [0.72, 5.7, 8.46], [6.61, 6.19, 4.93], [7.54, 5.08, 4.92], [4.05, 0.12, 6.56], [8.25, 2.88, 5.92], [7.71, 1.97, 6.83], [3.63, 4.09, 6.29], [3.68, 2.9, 0.82], [0.05, 1.94, 8.96], [1.09, 9.02, 4.19], [7.96, 7.32, 9.51], [4.49, 6.57, 1.49], [1.54, 7.1, 2.18], [3.43, 2.7, 6.59], [2.08, 1.0, 7.79], [7.89, 7.76, 2.06], [3.78, 4.09, 1.5], [5.23, 9.06, 4.44], [6.29, 1.17, 3.18], [9.65, 4.54, 9.17], [5.49, 0.66, 4.23], [1.75, 8.46, 1.9], [9.29, 5.85, 1.49], [2.06, 7.83, 9.25], [2.07, 5.54, 4.29], [9.49, 8.98, 6.17], [6.79, 8.14, 9.5], [6.56, 2.58, 3.04], [5.0, 1.74, 5.02], [2.91, 8.28, 8.07], [4.26, 0.39, 0.37], [9.66, 6.85, 7.67], [1.48, 1.88, 3.86], [1.63, 9.43, 2.97], [9.28, 2.69, 4.97], [4.29, 7.39, 0.37], [4.67, 8.82, 0.49], [8.19, 9.2, 6.61], [8.02, 7.0, 3.2], [0.36, 7.68, 6.63], [2.57, 5.04, 6.62], [4.54, 7.38, 6.26], [2.95, 9.6, 7.51], [1.29, 7.67, 4.46], [4.6, 2.71, 9.53], [6.52, 8.65, 8.25], [6.13, 4.14, 6.6], [4.16, 1.53, 6.06], [6.68, 8.66, 2.14], [1.38, 6.56, 9.56], [7.38, 2.68, 1.88], [7.34, 4.01, 5.82], [1.56, 0.4, 0.22], [4.85, 6.93, 2.89], [5.08, 3.86, 8.84], [4.95, 4.64, 5.8], [8.44, 7.05, 1.01], [6.03, 8.52, 0.81]], "Si": [[8.09, 2.07, 9.55], [5.72, 3.35, 4.5], [1.5, 3.74, 3.6], [2.81, 1.35, 1.26], [5.84, 0.52, 7.84]]}}, "density": {"method": "It's an input.", "g_per_cm3": 2.29}, "pressure": {"method": "The static pressure at that density, in r²SCAN+rVV10 by our DFT code.", "known_error": "It was within 1.5 GPa of VASP's in 19 films. It depends on the quench, and isn't a prediction of a deposited film's stress.", "gpa": -1.2}, "thermal_conductivity": {"method": "Calculated by the harmonic theory of Allen and Feldman, in r²SCAN+rVV10 without spin, by our plane-wave PAW DFT code. That relaxed the cell's atoms again at its volume, to 0.003 eV/Å, and found its force constants by perturbation theory, at 500 eV and the k-point (¼, ¼, ¼). They were interpolated to 4×4×4 wavevectors. The long-ranged forces of the Born charges are left out in this cell, where the filled and empty levels at that k-point, which may be a defect's, lie within 0.5 eV, and the levels there are smeared by 0.05 eV. A mode's diffusivity sums its couplings to the others by the heat flux, and we gave that sum's delta function a Gaussian's standard deviation of 2.6 meV, which is four spacings of the lower half of the modes. The modes have Bose–Einstein statistics, and the structure is frozen at every temperature. Anharmonicity, the long free paths of sound waves, any electrons' heat and a film's interfaces are left out.", "known_error": "It failed its check, and can read far too low. For 17 films of silicon nitride, silicon and carbon at room temperature, it gave a median 0.7 of the measured value, and 0.4 to 1.0 for eight in ten. It told them apart no better than one constant does. Hydrogenated silicon came out at a third of the measured value, and a bulk diamond-like carbon at under a tenth. Three carbon films read 0.8 to 1.5 at room temperature, and 0.4 to 0.9 at 100 K.", "cautions": ["Some of these results are doubtful; see the notes after them."], "at_300_k_w_per_m_k": 1.78, "along_x_y_and_z_at_300_k_w_per_m_k": [1.34, 2.02, 1.97], "by_temperature_w_per_m_k": {"100 K": 0.479, "150 K": 0.853, "200 K": 1.21, "250 K": 1.52, "300 K": 1.78, "400 K": 2.16, "500 K": 2.41, "600 K": 2.58}, "notes_on_the_results": {"cautions": ["In this cell, halving or doubling the Gaussian changes the value at 100 K by 14%."]}}, "notes_on_the_results": {"remarks": ["3 of the 6 melts ended with crystallites or stacked layers, and are left out."]}, "run_times": ["r²SCAN+rVV10 relaxation, perturbation theory and Allen–Feldman sums in our DFT code (100 atoms): 358 s on 16 vCPUs (AMD EPYC)."]}